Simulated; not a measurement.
{"material": "amorphous Zn₀.₈Ta₀.₂O₁.₃ on InSb", "family": "amorphous insulators on silicon, germanium and other cubic channels", "design": {"channel": "InSb", "host": "Zn", "guest": "Ta", "share": 0.2, "nitrogen": 0}, "what": "one periodic stack of amorphous Zn₀.₈Ta₀.₂O₁.₃ and InSb(001), with two interfaces", "formula": "In48Ta18Zn72O129Sb40", "method": "A stack is periodic, with two abrupt interfaces on InSb(001), and has no native oxide, interlayer, hydrogen or fixed charge. Both of the channel's faces end in In. The insulator has just enough extra anions to take the electrons of the faces' cut bonds. The insulator was melted and quenched between the faces by the learned potential PET-MAD, with every mass set to 25 u, under restraints that keep the channel whole, its back bonds free of anions, the anions apart and the film unpolarised. Then r²SCAN relaxed it for up to about eight steps at one k-point, with the channel's inner planes held, and lined up the two sides by the potentials at their atoms. The insulator's edges are medians over 6 cells of the glass alone, which PET-MAD quenched and r²SCAN relaxed. They are from PBE0 with 1/ε∞ of exact exchange, in one snapshot of PET-MAD's zero-point and 300 K vibrations. The channel's edges are HSE06's at r²SCAN's lattice, with the valence edge raised as spin–orbit coupling raises r²SCAN's. The code is our DFT code, but for the channel's lattice and spin–orbit shift and the glass's ε∞, which are VASP's.", "check_against_measurements": {"summary": "This method failed its check, against internal photoemission from one group on 12 channels and photoemission from seven groups on silicon. Between channels, a change in the insulator's conduction edge over the channel's valence edge was 0.68 eV off (root mean square), where 0.5 was allowed and predicting no change gives 0.70. A change of insulator was 0.69 eV off for electrons, against 0.64, and 0.87 for holes, against 0.92. Without silica, both were about twice as far off as predicting no change. Against internal photoemission, the conduction edges of insulators other than silica lay 0.5 eV too low on silicon, on average, and 0.5 eV too high on germanium. Barriers for holes were 0.7 eV too high on average, and Al₂O₃'s and HfO₂'s on silicon 0.9 to 2.3 eV too high. Nine of the alloy channels weren't compared, SiGe among them. The channel's gap, which the barrier for electrons subtracts, is unchecked, as are the density, the permittivity and the bonds.", "properties": {}}, "caveats": ["The potential feels no long-range field, and it sets where the ions near the interface end up, and so the interface's dipole. Melting eight pairs again in r²SCAN moved their mean barriers by up to 0.7 eV, and the standard errors leave that out.", "A stack has a gap if r²SCAN gives it over 0.3 eV at its one k-point. The others are averaged in, and the mean is unsound if they are the majority.", "By our own rule, a cell is partly crystallised if its cations' strongest Bragg peak is over half a perfect crystal's. Glassy ones have 0.15 to 0.4 of it, and some lie between.", "The hybrid's gaps of these glasses can miss those of real films by about 2 eV either way. Silica's is 9.9 eV against a measured 8.9 (Afanas'ev and Stesmans, 2000)."], "caution": "Some of these results are doubtful; see the notes after them.", "this_stack": {"electron_barrier_ev": 1.798, "hole_barrier_ev": 2.451, "r2scan_gap_at_one_k_point_ev": 0.938}, "mean_of_all_stacks": {"electron_barrier_ev": 1.442, "hole_barrier_ev": 2.807, "percent_with_a_gap": 100.0}, "partly_crystallised": false, "strongest_bragg_peak_of_the_cations": 0.171, "mean_atom_of_the_channel_faces": {"bonds_to_insulator_anions": 2.562, "bonds_to_insulator_cations": 0.5, "bonds_along_the_face": 0.0, "share_with_under_four_bonds": 0.0}, "largest_force_left_ev_angstrom": 0.124, "quench_ps": 15.3, "structure_from_learned_potential": {"lattice_angstrom": [[13.113, 0.0, 0.0], [0.0, 13.113, 0.0], [0.0, 0.0, 34.327]], "sites_fractional": [["In", 0.0101, 0.0354, 0.4576], ["In", 0.2296, 0.2227, 0.4712], ["In", 0.0085, 0.4547, 0.4828], ["In", 0.277, 0.789, 0.4924], ["In", 0.5488, 0.0583, 0.4864], ["In", 0.7233, 0.2749, 0.4886], ["In", 0.487, 0.5126, 0.4639], ["In", 0.7996, 0.8098, 0.4692], ["Sb", 0.1326, 0.3718, 0.4241], ["Sb", 0.3899, 0.1208, 0.4324], ["Sb", 0.1403, 0.8757, 0.4315], ["Sb", 0.361, 0.6527, 0.4287], ["Sb", 0.6232, 0.3772, 0.426], ["Sb", 0.8545, 0.153, 0.4277], ["Sb", 0.6248, 0.8898, 0.4319], ["Sb", 0.8786, 0.6131, 0.4394], ["In", 0.9977, 0.2504, 0.3802], ["In", 0.2581, 0.0012, 0.3827], ["In", 0.0091, 0.7546, 0.3838], ["In", 0.2579, 0.5102, 0.3815], ["In", 0.4997, 0.2487, 0.3813], ["In", 0.7524, 0.0053, 0.382], ["In", 0.506, 0.7566, 0.3826], ["In", 0.7546, 0.5039, 0.3823], ["Sb", 0.125, 0.125, 0.3342], ["Sb", 0.375, 0.375, 0.3342], ["Sb", 0.125, 0.625, 0.3342], ["Sb", 0.375, 0.875, 0.3342], ["Sb", 0.625, 0.125, 0.3342], ["Sb", 0.875, 0.375, 0.3342], ["Sb", 0.625, 0.625, 0.3342], ["Sb", 0.875, 0.875, 0.3342], ["In", 0.0, 0.0, 0.2865], ["In", 0.25, 0.25, 0.2865], ["In", 0.0, 0.5, 0.2865], ["In", 0.25, 0.75, 0.2865], ["In", 0.5, 0.0, 0.2865], ["In", 0.75, 0.25, 0.2865], ["In", 0.5, 0.5, 0.2865], ["In", 0.75, 0.75, 0.2865], ["Sb", 0.125, 0.375, 0.2387], ["Sb", 0.375, 0.125, 0.2387], ["Sb", 0.125, 0.875, 0.2387], ["Sb", 0.375, 0.625, 0.2387], ["Sb", 0.625, 0.375, 0.2387], ["Sb", 0.875, 0.125, 0.2387], ["Sb", 0.625, 0.875, 0.2387], ["Sb", 0.875, 0.625, 0.2387], ["In", 0.0, 0.25, 0.191], ["In", 0.25, 0.0, 0.191], ["In", 0.0, 0.75, 0.191], ["In", 0.25, 0.5, 0.191], ["In", 0.5, 0.25, 0.191], ["In", 0.75, 0.0, 0.191], ["In", 0.5, 0.75, 0.191], ["In", 0.75, 0.5, 0.191], ["Sb", 0.125, 0.125, 0.1432], ["Sb", 0.375, 0.375, 0.1432], ["Sb", 0.125, 0.625, 0.1432], ["Sb", 0.375, 0.875, 0.1432], ["Sb", 0.625, 0.125, 0.1432], ["Sb", 0.875, 0.375, 0.1432], ["Sb", 0.625, 0.625, 0.1432], ["Sb", 0.875, 0.875, 0.1432], ["In", 0.9996, 0.9983, 0.0946], ["In", 0.2451, 0.2554, 0.0971], ["In", 0.0002, 0.5003, 0.0966], ["In", 0.2514, 0.7509, 0.0951], ["In", 0.506, 0.996, 0.0924], ["In", 0.7579, 0.2367, 0.0942], ["In", 0.5004, 0.5021, 0.0967], ["In", 0.7573, 0.7429, 0.0948], ["Sb", 0.1204, 0.3746, 0.0473], ["Sb", 0.3736, 0.1363, 0.0512], ["Sb", 0.1241, 0.8723, 0.0481], ["Sb", 0.3936, 0.6394, 0.0495], ["Sb", 0.6225, 0.3672, 0.0513], ["Sb", 0.8792, 0.1133, 0.0416], ["Sb", 0.6393, 0.8643, 0.0433], ["Sb", 0.8672, 0.602, 0.0466], ["In", 0.0216, 0.2354, 0.9954], ["In", 0.2397, 0.0222, 0.0069], ["In", 0.9979, 0.7355, 0.0069], ["In", 0.2661, 0.5003, 0.0119], ["In", 0.4569, 0.2919, 0.005], ["In", 0.7934, 0.9443, 0.992], ["In", 0.5434, 0.7209, 0.9916], ["In", 0.7692, 0.4355, 0.9981], ["Zn", 0.1419, 0.5077, 0.7771], ["O", 0.0399, 0.294, 0.939], ["Ta", 0.3718, 0.5465, 0.7891], ["Zn", 0.6636, 0.5562, 0.9292], ["Zn", 0.6107, 0.801, 0.9133], ["Zn", 0.5893, 0.545, 0.7549], ["Ta", 0.3823, 0.912, 0.9463], ["O", 0.0443, 0.484, 0.7385], ["Zn", 0.3604, 0.009, 0.5676], ["O", 0.2544, 0.843, 0.8467], ["Zn", 0.1011, 0.3659, 0.7027], ["O", 0.7938, 0.0358, 0.9417], ["O", 0.1356, 0.103, 0.4875], ["O", 0.6326, 0.6851, 0.7433], ["Zn", 0.7349, 0.0697, 0.5644], ["Zn", 0.8032, 0.1784, 0.9562], ["Zn", 0.3575, 0.7587, 0.873], ["O", 0.5999, 0.5797, 0.4977], ["O", 0.0818, 0.3116, 0.8531], ["O", 0.4585, 0.0818, 0.537], ["O", 0.8817, 0.8155, 0.9723], ["Zn", 0.5793, 0.4362, 0.8336], ["O", 0.4492, 0.4959, 0.7439], ["Zn", 0.4342, 0.3959, 0.7029], ["O", 0.3457, 0.6932, 0.6098], ["Zn", 0.2473, 0.5401, 0.8634], ["O", 0.2997, 0.8586, 0.7004], ["O", 0.5963, 0.8818, 0.8029], ["O", 0.5063, 0.5616, 0.5873], ["O", 0.6728, 0.0399, 0.7609], ["O", 0.034, 0.0622, 0.6625], ["Zn", 0.5966, 0.628, 0.5495], ["O", 0.8, 0.1924, 0.5332], ["O", 0.6051, 0.0662, 0.6754], ["O", 0.9833, 0.842, 0.6687], ["Zn", 0.9672, 0.4078, 0.8532], ["Ta", 0.7934, 0.9978, 0.8805], ["O", 0.1588, 0.6552, 0.8801], ["O", 0.4552, 0.9867, 0.9047], ["Zn", 0.7633, 0.2769, 0.6145], ["Zn", 0.2387, 0.432, 0.6152], ["Zn", 0.7841, 0.5952, 0.8535], ["Zn", 0.7905, 0.4071, 0.7891], ["O", 0.1159, 0.1104, 0.9842], ["O", 0.7767, 0.458, 0.686], ["Ta", 0.9078, 0.4902, 0.711], ["O", 0.8614, 0.3252, 0.8842], ["O", 0.2827, 0.2754, 0.6172], ["O", 0.6529, 0.2566, 0.7309], ["Zn", 0.4472, 0.4434, 0.557], ["Zn", 0.4118, 0.102, 0.8773], ["O", 0.1629, 0.7856, 0.7727], ["O", 0.2498, 0.4611, 0.8108], ["Zn", 0.9551, 0.2446, 0.7544], ["Zn", 0.7822, 0.7113, 0.7577], ["Ta", 0.5403, 0.9828, 0.6382], ["O", 0.6784, 0.6399, 0.651], ["O", 0.2461, 0.3818, 0.7152], ["O", 0.5891, 0.8539, 0.6599], ["Zn", 0.9871, 0.8534, 0.9321], ["O", 0.8688, 0.1334, 0.8821], ["O", 0.6405, 0.4185, 0.9535], ["O", 0.6736, 0.0033, 0.5174], ["Zn", 0.7363, 0.5432, 0.4892], ["O", 0.4059, 0.9967, 0.6677], ["O", 0.2939, 0.6536, 0.8214], ["Zn", 0.8374, 0.7156, 0.563], ["Zn", 0.1287, 0.3809, 0.9084], ["O", 0.7535, 0.5967, 0.5522], ["O", 0.5133, 0.8397, 0.9534], ["Zn", 0.2078, 0.6882, 0.6321], ["Ta", 0.9261, 0.9358, 0.5384], ["Zn", 0.9321, 0.6024, 0.7973], ["Zn", 0.2369, 0.2467, 0.7402], ["O", 0.3056, 0.4915, 0.5704], ["O", 0.3471, 0.2265, 0.8704], ["O", 0.7775, 0.2588, 0.8109], ["Zn", 0.858, 0.8976, 0.6338], ["Zn", 0.7379, 0.92, 0.7882], ["O", 0.8943, 0.3285, 0.5793], ["Zn", 0.1659, 0.0251, 0.5322], ["Zn", 0.1457, 0.0639, 0.932], ["O", 0.0551, 0.7129, 0.9496], ["Zn", 0.5376, 0.017, 0.7831], ["Ta", 0.7553, 0.231, 0.8638], ["Zn", 0.7118, 0.0056, 0.7086], ["O", 0.8702, 0.3621, 0.7441], ["Ta", 0.1299, 0.178, 0.8308], ["Zn", 0.0853, 0.9363, 0.6466], ["O", 0.114, 0.5995, 0.6015], ["Zn", 0.99, 0.4103, 0.618], ["O", 0.8536, 0.982, 0.5835], ["O", 0.3996, 0.4356, 0.5035], ["O", 0.8109, 0.7685, 0.6149], ["Ta", 0.9393, 0.2204, 0.542], ["Zn", 0.2416, 0.7431, 0.7273], ["Zn", 0.2582, 0.4421, 0.5182], ["O", 0.6271, 0.3216, 0.8655], ["O", 0.4733, 0.4174, 0.9064], ["O", 0.395, 0.7222, 0.5256], ["O", 0.4231, 0.9069, 0.6028], ["Zn", 0.3982, 0.2158, 0.6414], ["O", 0.0473, 0.8138, 0.8406], ["O", 0.8938, 0.5309, 0.6079], ["Ta", 0.1878, 0.2384, 0.5777], ["O", 0.838, 0.9776, 0.8246], ["O", 0.983, 0.2996, 0.5024], ["O", 0.8565, 0.3078, 0.9756], ["O", 0.5895, 0.209, 0.5113], ["Zn", 0.5255, 0.6343, 0.8601], ["Zn", 0.8273, 0.6356, 0.6429], ["Zn", 0.2351, 0.5279, 0.702], ["O", 0.1383, 0.5258, 0.5115], ["Ta", 0.158, 0.7292, 0.824], ["O", 0.6662, 0.1887, 0.5892], ["O", 0.8679, 0.1286, 0.7413], ["O", 0.2725, 0.5971, 0.7498], ["O", 0.4792, 0.3115, 0.5761], ["Zn", 0.9242, 0.0437, 0.7846], ["Ta", 0.0676, 0.6132, 0.5512], ["Ta", 0.39, 0.5235, 0.9336], ["O", 0.5173, 0.4701, 0.6609], ["O", 0.6617, 0.4694, 0.7909], ["O", 0.01, 0.163, 0.8035], ["Zn", 0.3134, 0.6313, 0.5569], ["O", 0.465, 0.6753, 0.6733], ["O", 0.2718, 0.586, 0.9583], ["O", 0.1693, 0.0269, 0.8232], ["O", 0.288, 0.0297, 0.946], ["O", 0.8806, 0.6725, 0.891], ["Zn", 0.3178, 0.9629, 0.8218], ["O", 0.8, 0.8339, 0.5316], ["O", 0.0605, 0.9249, 0.556], ["Zn", 0.034, 0.7106, 0.6791], ["O", 0.6455, 0.5567, 0.8722], ["O", 0.1695, 0.6634, 0.6856], ["Ta", 0.4367, 0.5779, 0.6374], ["Zn", 0.7361, 0.1751, 0.7648], ["O", 0.2659, 0.4277, 0.9024], ["Ta", 0.8175, 0.4689, 0.5671], ["Zn", 0.597, 0.7212, 0.6906], ["O", 0.4841, 0.2424, 0.9459], ["Zn", 0.1266, 0.9306, 0.8653], ["O", 0.1832, 0.7098, 0.5382], ["O", 0.0741, 0.6149, 0.8085], ["Zn", 0.6572, 0.884, 0.5474], ["O", 0.691, 0.1025, 0.8585], ["O", 0.8241, 0.706, 0.8151], ["O", 0.434, 0.2566, 0.6915], ["O", 0.3653, 0.4044, 0.9758], ["Zn", 0.3566, 0.3095, 0.9151], ["O", 0.2438, 0.1045, 0.7147], ["O", 0.8246, 0.2332, 0.6603], ["O", 0.0273, 0.9816, 0.7476], ["O", 0.9558, 0.5133, 0.5375], ["O", 0.8272, 0.9817, 0.6776], ["Zn", 0.6632, 0.4892, 0.6501], ["Zn", 0.146, 0.9358, 0.7742], ["Zn", 0.9, 0.79, 0.8512], ["Zn", 0.7629, 0.3097, 0.7017], ["O", 0.2376, 0.2329, 0.7983], ["O", 0.2412, 0.1022, 0.5732], ["O", 0.8524, 0.5808, 0.7507], ["O", 0.5058, 0.7773, 0.8702], ["O", 0.8891, 0.8939, 0.8921], ["Zn", 0.0888, 0.093, 0.7123], ["O", 0.9792, 0.7243, 0.5489], ["O", 0.6736, 0.6993, 0.9475], ["Ta", 0.5857, 0.3221, 0.9207], ["O", 0.7149, 0.4181, 0.6015], ["O", 0.928, 0.9028, 0.4826], ["Zn", 0.5409, 0.9254, 0.858], ["Zn", 0.8231, 0.6872, 0.9431], ["O", 0.1017, 0.9285, 0.9187], ["O", 0.4978, 0.5883, 0.9578], ["O", 0.9298, 0.6146, 0.6811], ["O", 0.1862, 0.8463, 0.6247], ["Zn", 0.5458, 0.1745, 0.7104], ["Zn", 0.3278, 0.3289, 0.8283], ["O", 0.4899, 0.6323, 0.8025], ["O", 0.2265, 0.2921, 0.5287], ["O", 0.0515, 0.1825, 0.5751], ["O", 0.6772, 0.9112, 0.8855], ["Zn", 0.1976, 0.7064, 0.9346], ["Zn", 0.4428, 0.7897, 0.5712], ["Zn", 0.9041, 0.4075, 0.9313], ["O", 0.2704, 0.9138, 0.534], ["Zn", 0.8962, 0.1149, 0.6745], ["O", 0.3868, 0.6041, 0.8875], ["Zn", 0.3304, 0.8626, 0.6451], ["O", 0.4581, 0.0657, 0.7398], ["O", 0.9475, 0.0718, 0.5219], ["O", 0.8056, 0.8514, 0.745], ["Zn", 0.9207, 0.9059, 0.716], ["O", 0.3652, 0.9102, 0.0001], ["Zn", 0.176, 0.8367, 0.5692], ["O", 0.6966, 0.2284, 0.9227], ["O", 0.9879, 0.407, 0.6726], ["O", 0.8141, 0.5275, 0.9501], ["O", 0.2967, 0.9463, 0.7672], ["O", 0.8716, 0.4885, 0.8269], ["O", 0.4757, 0.1171, 0.6115], ["Zn", 0.5624, 0.7534, 0.7867], ["Ta", 0.5369, 0.1894, 0.5654], ["O", 0.1177, 0.3654, 0.5973], ["Zn", 0.9866, 0.2144, 0.896], ["O", 0.6336, 0.9739, 0.5964], ["O", 0.5929, 0.7665, 0.5694], ["Zn", 0.6609, 0.7694, 0.62], ["O", 0.0847, 0.2352, 0.7287], ["O", 0.7775, 0.4133, 0.5145], ["O", 0.4337, 0.4362, 0.8214], ["O", 0.3081, 0.8005, 0.9263], ["O", 0.311, 0.5135, 0.6529], ["Ta", 0.342, 0.0014, 0.719], ["O", 0.0156, 0.4777, 0.9021], ["O", 0.1126, 0.1342, 0.8839], ["O", 0.4489, 0.0234, 0.8289], ["Zn", 0.0182, 0.6228, 0.9021]]}, "structure_after_r2scan": {"lattice_angstrom": [[13.113, 0.0, 0.0], [0.0, 13.113, 0.0], [0.0, 0.0, 34.327]], "sites_fractional": [["In", 0.0013, 0.0356, 0.457], ["In", 0.2216, 0.2226, 0.4721], ["In", 0.9997, 0.4572, 0.4818], ["In", 0.2677, 0.7856, 0.4928], ["In", 0.5384, 0.0597, 0.4881], ["In", 0.7082, 0.2786, 0.4902], ["In", 0.4777, 0.5146, 0.4645], ["In", 0.7915, 0.8099, 0.4706], ["Sb", 0.1265, 0.371, 0.4245], ["Sb", 0.3835, 0.1225, 0.4333], ["Sb", 0.1329, 0.877, 0.4325], ["Sb", 0.3543, 0.654, 0.4281], ["Sb", 0.6146, 0.3803, 0.4266], ["Sb", 0.8469, 0.1553, 0.428], ["Sb", 0.6195, 0.8906, 0.4328], ["Sb", 0.875, 0.6158, 0.4392], ["In", 0.9942, 0.2471, 0.3801], ["In", 0.2551, 0.9988, 0.383], ["In", 0.0059, 0.7523, 0.3842], ["In", 0.2541, 0.5064, 0.3817], ["In", 0.4964, 0.2465, 0.3813], ["In", 0.7505, 0.0036, 0.3823], ["In", 0.5048, 0.7552, 0.3829], ["In", 0.7525, 0.5031, 0.3829], ["Sb", 0.125, 0.125, 0.3342], ["Sb", 0.375, 0.375, 0.3342], ["Sb", 0.125, 0.625, 0.3342], ["Sb", 0.375, 0.875, 0.3342], ["Sb", 0.625, 0.125, 0.3342], ["Sb", 0.875, 0.375, 0.3342], ["Sb", 0.625, 0.625, 0.3342], ["Sb", 0.875, 0.875, 0.3342], ["In", 0.0, 0.0, 0.2865], ["In", 0.25, 0.25, 0.2865], ["In", 0.0, 0.5, 0.2865], ["In", 0.25, 0.75, 0.2865], ["In", 0.5, 0.0, 0.2865], ["In", 0.75, 0.25, 0.2865], ["In", 0.5, 0.5, 0.2865], ["In", 0.75, 0.75, 0.2865], ["Sb", 0.125, 0.375, 0.2387], ["Sb", 0.375, 0.125, 0.2387], ["Sb", 0.125, 0.875, 0.2387], ["Sb", 0.375, 0.625, 0.2387], ["Sb", 0.625, 0.375, 0.2387], ["Sb", 0.875, 0.125, 0.2387], ["Sb", 0.625, 0.875, 0.2387], ["Sb", 0.875, 0.625, 0.2387], ["In", 0.0, 0.25, 0.191], ["In", 0.25, 0.0, 0.191], ["In", 0.0, 0.75, 0.191], ["In", 0.25, 0.5, 0.191], ["In", 0.5, 0.25, 0.191], ["In", 0.75, 0.0, 0.191], ["In", 0.5, 0.75, 0.191], ["In", 0.75, 0.5, 0.191], ["Sb", 0.125, 0.125, 0.1432], ["Sb", 0.375, 0.375, 0.1432], ["Sb", 0.125, 0.625, 0.1432], ["Sb", 0.375, 0.875, 0.1432], ["Sb", 0.625, 0.125, 0.1432], ["Sb", 0.875, 0.375, 0.1432], ["Sb", 0.625, 0.625, 0.1432], ["Sb", 0.875, 0.875, 0.1432], ["In", 0.9996, 0.9973, 0.0947], ["In", 0.2436, 0.2568, 0.0974], ["In", 0.9987, 0.5012, 0.0965], ["In", 0.2496, 0.7526, 0.0953], ["In", 0.5055, 0.9961, 0.0928], ["In", 0.7556, 0.2377, 0.0941], ["In", 0.4992, 0.5032, 0.0969], ["In", 0.7544, 0.7454, 0.0947], ["Sb", 0.1157, 0.3729, 0.0469], ["Sb", 0.369, 0.1329, 0.0518], ["Sb", 0.1211, 0.8705, 0.047], ["Sb", 0.3901, 0.6393, 0.0495], ["Sb", 0.6149, 0.3635, 0.0512], ["Sb", 0.875, 0.111, 0.042], ["Sb", 0.6326, 0.8635, 0.0432], ["Sb", 0.8614, 0.6002, 0.047], ["In", 0.0152, 0.2323, 0.9958], ["In", 0.2347, 0.022, 0.006], ["In", 0.9906, 0.734, 0.0071], ["In", 0.2608, 0.5005, 0.013], ["In", 0.4473, 0.2898, 0.0057], ["In", 0.7863, 0.943, 0.9928], ["In", 0.5367, 0.7182, 0.9917], ["In", 0.7601, 0.4337, 0.9986], ["Zn", 0.1321, 0.4901, 0.775], ["O", 0.0313, 0.289, 0.9393], ["Ta", 0.3627, 0.543, 0.7893], ["Zn", 0.6545, 0.5534, 0.9302], ["Zn", 0.6023, 0.7966, 0.9129], ["Zn", 0.5836, 0.5489, 0.7577], ["Ta", 0.3746, 0.9073, 0.9459], ["O", 0.0165, 0.4795, 0.7425], ["Zn", 0.3472, 0.0069, 0.5685], ["O", 0.2431, 0.8374, 0.8458], ["Zn", 0.0746, 0.3643, 0.7046], ["O", 0.7854, 0.0327, 0.9425], ["O", 0.1264, 0.1032, 0.4871], ["O", 0.621, 0.6886, 0.7453], ["Zn", 0.7218, 0.0746, 0.5649], ["Zn", 0.7967, 0.1761, 0.957], ["Zn", 0.3473, 0.7535, 0.872], ["O", 0.5911, 0.587, 0.4963], ["O", 0.0691, 0.3059, 0.8533], ["O", 0.4478, 0.0793, 0.5388], ["O", 0.8744, 0.814, 0.9735], ["Zn", 0.5677, 0.4298, 0.8345], ["O", 0.4453, 0.4927, 0.7449], ["Zn", 0.4532, 0.3924, 0.705], ["O", 0.3353, 0.6889, 0.6115], ["Zn", 0.2368, 0.534, 0.8634], ["O", 0.282, 0.8581, 0.6994], ["O", 0.5839, 0.8817, 0.8031], ["O", 0.4976, 0.5625, 0.588], ["O", 0.6549, 0.0455, 0.7632], ["O", 0.0332, 0.06, 0.658], ["Zn", 0.5832, 0.6305, 0.5485], ["O", 0.7881, 0.1967, 0.5338], ["O", 0.5987, 0.0629, 0.6774], ["O", 0.9719, 0.8374, 0.6695], ["Zn", 0.9565, 0.4041, 0.854], ["Ta", 0.7837, 0.9938, 0.881], ["O", 0.1483, 0.6491, 0.8797], ["O", 0.4483, 0.9837, 0.9051], ["Zn", 0.7538, 0.2818, 0.6132], ["Zn", 0.2283, 0.4293, 0.6159], ["Zn", 0.7763, 0.5915, 0.8546], ["Zn", 0.7806, 0.4063, 0.7898], ["O", 0.1096, 0.108, 0.9837], ["O", 0.7604, 0.4508, 0.6862], ["Ta", 0.8883, 0.4885, 0.7119], ["O", 0.8512, 0.322, 0.8858], ["O", 0.2669, 0.2718, 0.6192], ["O", 0.6378, 0.2522, 0.7294], ["Zn", 0.4382, 0.4427, 0.5583], ["Zn", 0.3992, 0.0976, 0.8782], ["O", 0.148, 0.7808, 0.7721], ["O", 0.2408, 0.4577, 0.8106], ["Zn", 0.9343, 0.2346, 0.7542], ["Zn", 0.7721, 0.7127, 0.7595], ["Ta", 0.5314, 0.9818, 0.6405], ["O", 0.668, 0.6412, 0.6528], ["O", 0.2095, 0.3881, 0.7248], ["O", 0.5748, 0.85, 0.6598], ["Zn", 0.9777, 0.8487, 0.932], ["O", 0.8583, 0.1301, 0.8831], ["O", 0.6303, 0.417, 0.9548], ["O", 0.6642, 0.0052, 0.5184], ["Zn", 0.7279, 0.5491, 0.4898], ["O", 0.397, 0.9943, 0.6694], ["O", 0.2854, 0.6504, 0.8215], ["Zn", 0.8302, 0.7187, 0.5637], ["Zn", 0.1195, 0.376, 0.9088], ["O", 0.7442, 0.6012, 0.5511], ["O", 0.504, 0.8338, 0.9528], ["Zn", 0.1961, 0.6849, 0.633], ["Ta", 0.9133, 0.9439, 0.5385], ["Zn", 0.9242, 0.5954, 0.7958], ["Zn", 0.2132, 0.2437, 0.7414], ["O", 0.2965, 0.4902, 0.5715], ["O", 0.3374, 0.2226, 0.8704], ["O", 0.7631, 0.2618, 0.8134], ["Zn", 0.8391, 0.8995, 0.6343], ["Zn", 0.723, 0.9239, 0.787], ["O", 0.8837, 0.3329, 0.579], ["Zn", 0.1566, 0.0234, 0.5312], ["Zn", 0.1376, 0.0594, 0.9315], ["O", 0.0467, 0.7088, 0.95], ["Zn", 0.5214, 0.0145, 0.7837], ["Ta", 0.7443, 0.2292, 0.8661], ["Zn", 0.7219, 0.0429, 0.7115], ["O", 0.8526, 0.3548, 0.7436], ["Ta", 0.1152, 0.1721, 0.8307], ["Zn", 0.0734, 0.9269, 0.6459], ["O", 0.1039, 0.5948, 0.6028], ["Zn", 0.9817, 0.4194, 0.6175], ["O", 0.8421, 0.9897, 0.5843], ["O", 0.3923, 0.4371, 0.5047], ["O", 0.7972, 0.7711, 0.6151], ["Ta", 0.9279, 0.2258, 0.5415], ["Zn", 0.2314, 0.7399, 0.7276], ["Zn", 0.2501, 0.4401, 0.5194], ["O", 0.6152, 0.3182, 0.8675], ["O", 0.4635, 0.4148, 0.9071], ["O", 0.3859, 0.7216, 0.5267], ["O", 0.4107, 0.9066, 0.6036], ["Zn", 0.3863, 0.2185, 0.6424], ["O", 0.0375, 0.8062, 0.8409], ["O", 0.8827, 0.5387, 0.6076], ["Ta", 0.1755, 0.2361, 0.5784], ["O", 0.8251, 0.9731, 0.8255], ["O", 0.9719, 0.3029, 0.5015], ["O", 0.8482, 0.3066, 0.9768], ["O", 0.5763, 0.2097, 0.5134], ["Zn", 0.516, 0.6283, 0.8617], ["Zn", 0.8167, 0.6409, 0.644], ["Zn", 0.2313, 0.5239, 0.7029], ["O", 0.129, 0.522, 0.5121], ["Ta", 0.1466, 0.7212, 0.8231], ["O", 0.6532, 0.1918, 0.5903], ["O", 0.8396, 0.1216, 0.7452], ["O", 0.271, 0.5977, 0.749], ["O", 0.4623, 0.31, 0.5784], ["Zn", 0.9099, 0.0377, 0.7855], ["Ta", 0.0597, 0.6089, 0.5521], ["Ta", 0.3812, 0.5213, 0.9342], ["O", 0.5106, 0.4659, 0.6597], ["O", 0.6489, 0.4616, 0.7914], ["O", 0.9953, 0.158, 0.8032], ["Zn", 0.3052, 0.63, 0.5579], ["O", 0.4547, 0.6685, 0.6751], ["O", 0.263, 0.5839, 0.9589], ["O", 0.1543, 0.0212, 0.8228], ["O", 0.2809, 0.0271, 0.9451], ["O", 0.8714, 0.6688, 0.8922], ["Zn", 0.3034, 0.9594, 0.8215], ["O", 0.7918, 0.8381, 0.5328], ["O", 0.0467, 0.9259, 0.5556], ["Zn", 0.023, 0.7059, 0.6809], ["O", 0.6377, 0.5535, 0.8731], ["O", 0.1583, 0.6574, 0.6864], ["Ta", 0.4262, 0.5745, 0.6382], ["Zn", 0.7121, 0.1818, 0.7703], ["O", 0.2557, 0.4234, 0.9034], ["Ta", 0.8084, 0.4738, 0.5665], ["Zn", 0.5847, 0.7219, 0.6925], ["O", 0.4722, 0.24, 0.947], ["Zn", 0.1171, 0.9224, 0.8655], ["O", 0.1746, 0.7054, 0.5386], ["O", 0.0675, 0.6056, 0.8068], ["Zn", 0.6485, 0.8869, 0.5494], ["O", 0.6821, 0.0999, 0.8598], ["O", 0.8177, 0.7, 0.8157], ["O", 0.4225, 0.2579, 0.6929], ["O", 0.3582, 0.4044, 0.9774], ["Zn", 0.348, 0.3068, 0.9145], ["O", 0.2281, 0.1042, 0.7144], ["O", 0.8137, 0.2266, 0.6581], ["O", 0.014, 0.981, 0.7469], ["O", 0.9463, 0.5102, 0.5377], ["O", 0.8235, 0.9891, 0.6769], ["Zn", 0.6544, 0.491, 0.6492], ["Zn", 0.1305, 0.9303, 0.7741], ["Zn", 0.8896, 0.7854, 0.8518], ["Zn", 0.7521, 0.301, 0.701], ["O", 0.2227, 0.2284, 0.7989], ["O", 0.2278, 0.0997, 0.5734], ["O", 0.8301, 0.5766, 0.7516], ["O", 0.4967, 0.7729, 0.8695], ["O", 0.8796, 0.8899, 0.8922], ["Zn", 0.0734, 0.0875, 0.7107], ["O", 0.9709, 0.7181, 0.549], ["O", 0.6658, 0.697, 0.9483], ["Ta", 0.5754, 0.3195, 0.9225], ["O", 0.7055, 0.4216, 0.6007], ["O", 0.9161, 0.9073, 0.4829], ["Zn", 0.5302, 0.9231, 0.8585], ["Zn", 0.8155, 0.6842, 0.9445], ["O", 0.0921, 0.924, 0.9188], ["O", 0.4899, 0.586, 0.9576], ["O", 0.9129, 0.6156, 0.6838], ["O", 0.1742, 0.8393, 0.6236], ["Zn", 0.529, 0.1667, 0.7113], ["Zn", 0.3163, 0.3239, 0.8281], ["O", 0.4811, 0.6272, 0.8038], ["O", 0.2184, 0.2898, 0.5298], ["O", 0.0378, 0.1848, 0.5749], ["O", 0.6672, 0.9073, 0.8855], ["Zn", 0.1887, 0.7029, 0.934], ["Zn", 0.4325, 0.7913, 0.5717], ["Zn", 0.8959, 0.4046, 0.9327], ["O", 0.2574, 0.9109, 0.534], ["Zn", 0.8984, 0.1135, 0.6605], ["O", 0.3765, 0.5999, 0.8877], ["Zn", 0.3182, 0.8606, 0.6447], ["O", 0.4401, 0.0647, 0.741], ["O", 0.9353, 0.0776, 0.5207], ["O", 0.7996, 0.8516, 0.7472], ["Zn", 0.9077, 0.9048, 0.7154], ["O", 0.3586, 0.909, 0.9995], ["Zn", 0.1602, 0.8341, 0.5682], ["O", 0.6868, 0.2261, 0.9247], ["O", 0.9709, 0.4117, 0.672], ["O", 0.8061, 0.5252, 0.9513], ["O", 0.2822, 0.9417, 0.7667], ["O", 0.863, 0.4856, 0.8273], ["O", 0.4644, 0.1166, 0.6138], ["Zn", 0.5492, 0.7514, 0.7901], ["Ta", 0.5225, 0.1887, 0.5677], ["O", 0.1064, 0.3661, 0.5972], ["Zn", 0.9767, 0.2101, 0.8967], ["O", 0.6219, 0.9757, 0.5977], ["O", 0.5819, 0.768, 0.5693], ["Zn", 0.646, 0.7642, 0.6201], ["O", 0.0623, 0.2285, 0.727], ["O", 0.7647, 0.4184, 0.5145], ["O", 0.423, 0.4303, 0.8215], ["O", 0.2982, 0.7979, 0.9255], ["O", 0.3037, 0.505, 0.6544], ["Ta", 0.3254, 0.0004, 0.719], ["O", 0.0064, 0.4728, 0.9029], ["O", 0.1017, 0.129, 0.8837], ["O", 0.4338, 0.0193, 0.8296], ["Zn", 0.0089, 0.618, 0.9026]]}, "definitions": "The barrier for holes is the channel's valence edge less the insulator's, and that for electrons is the insulator's conduction edge less the channel's. By our own rule, the glass's valence edge passes over one filled level for every 20 anions, which in oxides usually puts it 0.2 to 0.7 eV under the highest, and with nitrogen can put it further. Its conduction edge passes over up to as many empty levels that are spread over fewer than ten atoms.", "notes_on_the_results": {"caveats": ["The channel has next to no gap in this calculation, and any that the real one has would lower the barrier for electrons."]}, "run_times": ["r²SCAN and HSE06 on the channel's crystal in our DFT code (8 atoms): 59 s on 16 vCPUs (AMD EPYC).", "melt, quench and vibrations of the glass with PET-MAD, 6 runs (115 atoms): 2,824 to 3,117 s each on 4 vCPUs (AMD EPYC).", "r²SCAN relaxation of the glass in our DFT code, 6 runs (115 atoms): 147 to 1,244 s each on 16 vCPUs (AMD EPYC, Intel Xeon).", "levels of the glass in our DFT code, once with HSE06 and twice with dielectric-dependent PBE0, 6 runs (115 atoms): 307 to 850 s each on 16 vCPUs (AMD EPYC, Intel Xeon).", "melt and quench of the insulator on the channel with PET-MAD, 10 runs (307 atoms): 701 to 1,965 s each on 16 vCPUs (AMD EPYC, Intel Xeon).", "r²SCAN relaxation of the stack in our DFT code, 10 runs (307 atoms): 619 to 1,756 s each on 16 vCPUs (AMD EPYC, Intel Xeon)."]}